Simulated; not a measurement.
{"formula": "Na2In2SiS6", "space_group": "Cc", "property": "relaxed structure and ground state", "method": {"name": "SCAN", "program": "VASP 6.6.1", "in_general": "The crystal is relaxed with density functional theory in VASP, a plane-wave PAW code, using SCAN, a meta-GGA functional, with spin. DFT starts from a learned potential's guess (PET-MAD or PET-OMat) where that lies near the starting structure, and from the starting structure too where the guess goes far. A few collinear magnetic orders are tried wherever a moment survives, and the relaxation keeps the starting symmetry unless such an order lowers it. All this is at 0 K, for perfectly ordered crystals, without zero-point energy, spin–orbit coupling, a Hubbard U or long-range dispersion forces. VASP gives the energies, forces and stresses, and our own optimiser moves the atoms and the cell, with the stress corrected for the finite cutoff."}, "values": {"volume_Å3_per_atom": 24.91, "density_g_per_cm3": 3.01, "formation_energy_eV_per_atom": -1.022, "band_gap_eV": 2.8, "least_direct_gap_eV": 2.8, "magnetic_order": "none"}, "structure": {"cell": {"a": 12.012, "b": 7.836, "c": 12.272, "beta": 108.44}, "sites": [["Na", "4a", 0, 0.0723, 0], ["Na", "4a", 0.2192, 0.2938, 0.6789], ["In", "4a", 0.0414, 0.4123, 0.3168], ["In", "4a", 0.358, 0.0542, 0.0143], ["Si", "4a", 0.2957, 0.2191, 0.2584], ["S", "4a", 0.022, 0.278, 0.4895], ["S", "4a", 0.2213, 0.0058, 0.3164], ["S", "4a", 0.2221, 0.239, 0.0776], ["S", "4a", 0.2542, 0.4446, 0.3367], ["S", "4a", 0.4192, 0.2047, 0.6318], ["S", "4a", 0.4819, 0.2203, 0.3074]], "relaxed_in": "SCAN", "starting_structure": "a measured one from the Crystallography Open Database", "before_relaxation": {"space_group": "Cc", "cell": {"a": 11.983, "b": 7.786, "c": 12.126, "beta": 108.15}, "sites": [["Na", "4a", 0, 0.0696, 0], ["Na", "4a", 0.2175, 0.3169, 0.661], ["In", "4a", 0.0348, 0.4168, 0.3085], ["In", "4a", 0.3516, 0.0585, 0.0054], ["Si", "4a", 0.2909, 0.22, 0.2539], ["S", "4a", 0.0159, 0.2791, 0.4813], ["S", "4a", 0.216, 0.0031, 0.3085], ["S", "4a", 0.2194, 0.2454, 0.0715], ["S", "4a", 0.2478, 0.4441, 0.3333], ["S", "4a", 0.4147, 0.1982, 0.623], ["S", "4a", 0.4765, 0.2237, 0.3024]]}}, "measured": ["Measured at an unlisted temperature: a = 11.983 Å, b = 7.786 Å, c = 12.126 Å and β = 108.15° (Yohannan and Vidyasagar, Journal of Solid State Chemistry, 2016; COD 1561502). The relaxed volume is 1.9% larger. In the measured cell, the relaxed fractional coordinates put every atom within 0.24 Å of its measured place."], "notes_on_the_results": {"notes": ["Relaxed Na₂In₂SiS₆: space group Cc, 22 atoms in the primitive cell, 24.91 Å³ per atom, 3.01 g/cm³", "Neighbours: Na1 has 5 S at 2.76 to 3.00 Å [distorted NaS₅ trigonal bipyramid]. Na2 has 4 S at 2.73 to 2.89 Å [NaS₄, with angles of 94 to 122°]. In1 and In2 have 4 S at 2.44 to 2.51 Å [InS₄ tetrahedron, angles 97 to 117°]. Si has 4 S (3 at 2.12 and 1 at 2.14 Å) [SiS₄ tetrahedron, angles 104 to 115°]. S1 and S5 have 2 In at 2.44 to 2.47 Å (100 to 102° apart) and 2 Na at 2.73 to 2.76 Å. S2, S3 and S6 have 1 Si at 2.12 Å, 1 In at 2.48 to 2.51 Å (Si–S–In 101 to 106°) and 1 Na at 2.82 to 2.89 Å. S4 has 1 Si at 2.14 Å, 1 In at 2.50 Å and 2 Na at 2.76 and 3.00 Å. The shortest In–Si distance is 3.55 Å, Na–Si 3.59 Å, In–In 3.77 Å and Na–In 3.88 Å.", "DFT ends in this structure both from the starting structure and from a learned potential's guess.", "Formation energy: −1.022 eV per atom, from bcc Na (space group Im-3m), tetragonal In (space group I4/mmm), Si (space group Fd-3m) and orthorhombic S₈ (space group Fddd).", "Magnetism: no moments survive from a start with parallel spins.", "Band gap (SCAN): 2.80 eV, direct, at Γ."]}, "run_times": {"this_calculation": ["The learned potential PET-MAD, first guess at the structure, which DFT may not use (22 atoms): 13 s on 4 vCPUs (AMD EPYC).", "VASP, SCAN single point, 3 runs (22 atoms): from 5.3 min to 9.3 min (both of those: 15 k-points, spin-polarised, light settings) on 16 vCPUs (AMD EPYC), summing to 21 min.", "The learned potential PET-OMat, finite-difference Hessian to precondition DFT's relaxation, 2 runs (22 atoms): 13 to 16 s each on 4 vCPUs (AMD EPYC).", "VASP, SCAN relaxation, 2 runs (22 atoms, 5 steps): 12 min (9 k-points) and 22 min (15 k-points) on 16 vCPUs (AMD EPYC).", "VASP, SCAN single point with band energies (22 atoms, 24 k-points, bands at 59 k-points): 25 min on 16 vCPUs (AMD EPYC).", "Together these used 21 vCPU-hours."]}}